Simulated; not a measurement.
{"formula": "AgCrSe2", "space_group": "R3m", "property": "dielectric response", "method": {"name": "r²SCAN finite displacements for the vibrations and the Born charges, by forces and Berry phases, and HSE06 perturbation theory for the electronic permittivity, at 0 K, in its magnetic order", "program": "dft", "known_error": "In our tests of this method on magnetic insulators in which HSE06 gave a value, most of them with a U, the electronic permittivity was typically 5% from the measured one (12 crystals, whose mean errors reached 10%), and the static one typically 7% (15, many measured at room temperature, whose mean errors reached 21%)."}, "notes": ["The indices and the reflectance, at normal incidence, hold well below the gap and above the vibrations, and the polarisability is by Clausius and Mossotti's relation. A single permittivity is a mean over directions, and the single index and the reflectance follow from the mean electronic permittivity. The principal indices are listed lowest first, and the birefringence is their spread.", "Tensors have x along a and y in the plane of a and b, and a Born tensor is that of the atom at its site's listed position, with a row for each direction of the field. An element's sites are numbered in the structure's order.", "The listed frequencies are harmonic, at Γ and transverse, with each degenerate set given once. Stability away from Γ wasn't calculated.", "The remaining notes are on the crystal's structure and ground state.", "A crystal with this formula and space group has been made, but this one began from another, predicted structure, and needn't have the same arrangement of atoms.", "r²SCAN can choose the wrong magnetic order, or give one to a crystal that really has none."], "caution": "Some of these results are doubtful; see the notes after them.", "structure": {"cell": {"a": 3.708, "c": 20.173}, "sites": [["Ag", "3a", 0, 0, 0], ["Cr", "3a", 0, 0, 0.1649], ["Se", "3a", 0, 0, 0.5681], ["Se", "3a", 0, 0, 0.7625]], "relaxed_in": "r²SCAN", "starting_structure": "a calculated one from the Alexandria database"}, "values": {"static_permittivity": 21.4, "electronic_permittivity": 11.4, "ionic_permittivity": 9.93, "refractive_index": 3.38, "principal_refractive_indices": [3.197, 3.469, 3.469], "birefringence": 0.273, "reflectance_below_the_gap": 0.295, "electronic_polarisability_Å3_per_formula_unit": 14.8, "static_permittivity_tensor": [[24.2, 0, 0], [0, 24.2, 0], [0, 0, 15.7]], "electronic_permittivity_tensor": [[12.0, 0, 0], [0, 12.0, 0], [0, 0, 10.2]], "born_charges_e": [{"site": "Ag", "mean": 1.63, "tensor": [[1.34, 0, 0], [0, 1.34, 0], [0, 0, 2.19]]}, {"site": "Cr", "mean": 2.42, "tensor": [[3.11, 0, 0], [0, 3.11, 0], [0, 0, 1.03]]}, {"site": "Se1", "mean": -2.12, "tensor": [[-2.36, 0, 0], [0, -2.36, 0], [0, 0, -1.65]]}, {"site": "Se2", "mean": -1.92, "tensor": [[-2.09, 0, 0], [0, -2.09, 0], [0, 0, -1.58]]}], "infrared_active_frequencies_cm-1": [43, 97, 134, 183, 235, 266], "permittivity_that_each_adds": [5.84, 1.66, 0.04, 0.0, 2.23, 0.16], "other_optical_frequencies_cm-1": [], "highest_polar_longitudinal_frequency_cm-1": 272}, "measured": ["Measured: highest zone-centre phonon 263.7 cm⁻¹ (single crystal, in the basal plane, 14 K, infrared reflectivity)."], "ground_state": {"method": "r²SCAN", "program": "dft", "energy_above_hull_meV_per_atom": 44, "magnetic_order": "ferromagnetic"}, "notes_on_the_results": {"notes": ["Those differ slightly, which adds to the error of any difference between the runs, and can by itself fail a check.", "Perturbation theory here doesn't take r²SCAN with spin, so the electronic permittivity is HSE06's, on the same structure. The field's first k-mesh was too coarse, so HSE06's response is from a finer one.", "Of the 9.93 that the ions add to the mean permittivity, 5.84 comes from the vibration at 43 cm⁻¹ (kinetic energy 65% Ag and 26% Se), 2.23 from that at 235 cm⁻¹ (75% Cr and 25% Se) and 1.66 from that at 97 cm⁻¹ (66% Ag and 29% Se). The polar vibrations' mean frequency, weighted by what each adds and taken over inverse squares, is 54 cm⁻¹.", "The lowest optical vibration's kinetic energy is 65% Ag and 26% Se, and the highest one's 78% Cr and 21% Se.", "In this method a strain lowers the structure's energy, so it is mechanically unstable, and these values are for it undistorted.", "Where the gap without exact exchange is narrow or closed, as it is here, HSE06's electronic permittivity can be far off.", "A comparison in PBEsol, with a U of 2.8 eV on Cr, on the crystal relaxed again, gave no result. In PBEsol+U the crystal has no gap, so it screens a steady field completely. That relaxation, and any run in PBEsol with phonons or Berry phases, count in this record's times, but not in its values.", "The remaining notes are on the crystal's structure and ground state.", "The crystal lies 44 meV per atom above another structure of this formula, a measured one (COD 9012117) in space group R3m too but with its atoms arranged differently.", "Without a U, the gap in r²SCAN of a compound with moments on an open d shell can be several times too narrow."]}, "run_times": {"this_property": ["r²SCAN finite-difference Γ-point phonons with their ground state (4 atoms, 338 k-points, spin-polarised): 32 s on 16 vCPUs (AMD EPYC).", "r²SCAN single point with Berry-phase polarisation (4 atoms, 10×10×10 k-mesh, spin-polarised): 19 s on 4 vCPUs (AMD EPYC).", "r²SCAN single point with Berry-phase polarisation, 8 runs (4 atoms, 10×10×10 k-mesh, spin-polarised): 15 to 26 s each on 16 vCPUs (AMD EPYC), summing to 2.8 min.", "HSE06 single point (4 atoms, 108 k-points, spin-polarised): 15 s on 16 vCPUs (AMD EPYC).", "HSE06 DFPT permittivity and Born charges with their ground state (4 atoms, 108 k-points, spin-polarised): 5.7 min on 16 vCPUs (AMD EPYC).", "PBEsol+U single point, 20 runs (4 atoms, spin-polarised): from 3 s (108 k-points) to 32 s (2,916 k-points) on 4 vCPUs, summing to 2.8 min.", "PBEsol+U search for the lowest filling of the orbitals, 3 runs (4 atoms, 32 k-points, spin-polarised, light settings): 2 to 3 s each on 4 vCPUs (AMD EPYC), summing to 7 s.", "PBEsol+U single point with band energies, 4 runs (4 atoms, 2,916 k-points, spin-polarised): from 14 s (bands at 300 k-points) to 32 s (bands at 1,032 k-points) on 16 vCPUs (AMD EPYC), summing to 81 s.", "PBEsol+U single point with band energies, 5 runs (4 atoms, 2,916 k-points, spin-polarised): from 19 s (bands at 14 k-points) to 44 s (bands at 11 k-points) on 4 vCPUs, summing to 2.5 min.", "HSE06 DFPT permittivity and Born charges with their ground state (4 atoms, 400 k-points, further k-points of its own for the field's response, spin-polarised): 4.1 min on 32 vCPUs (AMD EPYC).", "PBEsol+U relaxation, 2 runs (4 atoms, spin-polarised): 11 s (256 k-points, 6 steps) and 13 s (500 k-points, 3 steps) on 4 vCPUs (AMD EPYC).", "PBEsol+U relaxation (4 atoms, 2,916 k-points, spin-polarised, 4 steps): 19 s on 16 vCPUs (AMD EPYC).", "Together these used 5.5 vCPU-hours."]}}